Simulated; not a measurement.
{"formula": "YHfAl", "space_group": "P4/nmm", "property": "optical response and colour of a metal", "method": {"name": "r²SCAN", "program": "dft", "known_error": "In our tests on 21 metals, its reflectance near 633 nm missed the measured one by 4 percentage points in the median, but by 19 to 28 in copper, TiN and AuAl₂, and in an earlier test by 38 in VN."}, "notes": ["The spectrum is that of independent particles, without local fields or spin–orbit coupling. The free electrons' damping isn't calculated, but taken as 0.1 eV. The transitions between bands are smeared by 0.1 eV, and their lifetimes, which would smooth peaks and dips, are left out.", "A reflectance is a flat surface's at normal incidence, and the colour is that of its mirror reflection in daylight. They and ε are means over polarisations. The film is free-standing and has that mean ε, and the sunlight is AM1.5G. The sphere is far smaller than the wavelength, and a value for a range is a mean over photon energy.", "The lowest plasmon is taken as the first energy at which ε₁ rises through zero with an ε₂ under 2, or under 5 if that zero is sharp. The strongest peak of energy loss can lie far higher. Over 8 eV ε₁ often grazes zero, so the plasmon can be many eV wide, and another zero could have counted. Its energy hasn't been tested against measurement."], "structure": {"origin_choice": 2, "cell": {"a": 4.3, "c": 7.975}, "sites": [["Y", "2c", 0.25, 0.25, 0.342], ["Hf", "2a", 0.75, 0.25, 0], ["Al", "2c", 0.25, 0.25, 0.7502]], "relaxed_in": "r²SCAN", "starting_structure": "a calculated one from the Alexandria database"}, "values": {"unscreened_plasma_energy_of_free_electrons_eV": 2.71, "least_unscreened_plasma_energy_over_polarisations_eV": 2.31, "polarisation_of_plasmon_and_onset": "across c", "lowest_plasmon_eV": 14.05, "interband_onset_eV": null, "reflectance_percent": {"450 nm": 46, "550 nm": 49, "633 nm": 60, "650 nm": 61}, "permittivity_at_633_nm": {"ε1": -6.7, "ε2": 15}, "interband_ε2": {"0.5 eV": 61, "0.75 eV": 30, "1 eV": 32, "1.25 eV": 31, "1.5 eV": 27, "2 eV": 14, "3 eV": 9.1, "5 eV": 5.4}, "plasmonic_quality_−ε1/ε2_at_633_nm": 0.44, "colour_CIELAB": {"L*": 77, "a*": 6, "b*": 6, "C*": 8}, "sunlight_absorbed_by_an_opaque_piece_percent": 43, "daylight_through_a_10_nm_film_percent": 36, "width_of_hyperbolic_range_eV": 0.0, "absorption_of_a_small_sphere_in_water_um2_per_um3": {"400 to 700 nm": 24, "700 to 1350 nm": 5.2}, "mean_interband_ε2_from_800_to_2500_nm": 34}, "ground_state": {"method": "r²SCAN", "program": "dft", "energy_above_hull_meV_per_atom": 75, "magnetic_order": "none"}, "notes_on_the_results": {"notes": ["The free electrons' plasma energy is 2.71 eV (2.9 across c and 2.3 along c). The plasmon is given for light polarised across c, where the crystal conducts best. That polarisation's ε₁ first rises through zero at 0.88 eV, but with an ε₂ of 24 that is too damped to count as a plasmon. The lowest zero that is sharp, or has little loss, is the plasmon at 14.05 eV.", "Up to 8 eV, the mean ε₂ of the transitions between bands has a local peak of 9.6 at 6.1 eV. For light polarised across c, the ε₂ of the transitions between bands is already over 1 at 0.3 eV, the lowest energy that is looked at, so no onset is given. A clear window, in which it stays under 1 just above the plasmon, is looked for only where the plasmon lies under 5 eV.", "At 633 nm, depending on the polarisation, it reflects 58% across c and 64% along c, a contrast of 5 points by the unrounded values.", "Between 0.5 and 5 eV, a small sphere of it in water absorbs with its most prominent peak at 4.88 eV, where its cross-section for each volume is 54 μm² per μm³ and ε is −0.32 + 6.2i for the polarisation that absorbs most. The sphere's plasmon needs ε₁ near −3.5 and a small ε₂.", "From 2.43 eV to 3.08 eV, ε₁ is negative for one polarisation and positive for another, and that is the widest of several such stretches. But to count as hyperbolic it has to be larger in size than ε₂ in both, and no such range is 0.05 eV wide. Within that stretch it comes nearest at 2.96 eV, where ε is 0.89 + 11i across c and −2.3 + 5.7i along c."]}, "run_times": {"this_property": ["r²SCAN single point with independent-particle optics (6 atoms, 392 k-points, 196-point k-mesh for the optics, 104 bands, k·p interpolation between the k-points): 46 s on 4 vCPUs (Intel Xeon)."]}}